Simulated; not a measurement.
{"formula": "La2FeIr4Ge3", "space_group": "P-4m2", "property": "plasma frequency and Fermi velocity", "method": {"name": "r²SCAN", "program": "The DFT code and BoltzTraP2 26.3.1", "known_error": "In our tests on 28 metals, its plasma frequencies missed the measured ones by 13% in the median and were mostly too high, most of all in the magnets Fe and FeSn, at 1.7 and 2.6 times the measured."}, "notes": ["BoltzTraP2 interpolated the bands from 2669 irreducible k-points. The sums over the Fermi surface are at 300 K, without spin–orbit coupling. The plasma frequency is Drude's, unscreened. All electrons are taken to have one mean free path λ, which isn't calculated. Correlations that make electrons heavier are left out.", "These are the figures of the magnetic order that is given, and can change much with that order.", "The remaining notes are on the crystal's structure and ground state.", "r²SCAN puts the magnetic metals Cr, Fe and Co too low in energy beside many of their compounds, so one that has been made can seem unstable, most of all where that element is among its competing phases.", "r²SCAN can give a metal moments that are too large, or that the real one lacks, and can choose the wrong order."], "structure": {"cell": {"a": 4.238, "c": 10.297}, "sites": [["La", "2g", 0, 0.5, 0.2477], ["Fe", "1a", 0, 0, 0], ["Ir", "1c", 0.5, 0.5, 0.5], ["Ir", "1d", 0, 0, 0.5], ["Ir", "2g", 0, 0.5, 0.8714], ["Ge", "1b", 0.5, 0.5, 0], ["Ge", "2g", 0, 0.5, 0.6294]], "relaxed_in": "r²SCAN", "starting_structure": "a calculated one from the Alexandria database"}, "values": {"plasma_frequency_eV": 2.07, "rms_fermi_velocity_1e5_m_per_s": 2.45, "resistivity_times_mean_free_path_1e-16_ohm_m2": 30.7, "lowest_plasma_frequency_eV": 1.37, "highest_plasma_frequency_eV": 2.34, "resistivity_times_mean_free_path_along_best_axis_1e-16_ohm_m2": 25.1, "resistivity_times_mean_free_path_along_worst_axis_1e-16_ohm_m2": 55.4}, "ground_state": {"method": "r²SCAN", "program": "dft", "energy_above_hull_meV_per_atom": 10, "magnetic_order": "antiferromagnetic"}, "notes_on_the_results": {"notes": ["The plasma frequency is 2.34 eV in the ab plane and 1.37 along c, with a root mean square of 2.07. On their own k-mesh, these sums have 0.51 states per eV and atom at the Fermi level.", "The resistivity times λ is 25.1 × 10⁻¹⁶ Ω m² in the ab plane and 55.4 along c, with a harmonic mean of 30.7."]}, "run_times": {"this_property": ["r²SCAN single point with band energies, 19 runs (20 atoms, 243 k-points, spin-polarised): from 53 s (bands at 30 k-points) to 4.5 min (bands at 320 k-points) on 16 vCPUs (AMD EPYC), summing to 65 min.", "BoltzTraP2, band interpolation and Boltzmann transport, 6 runs (20 atoms, 14 bands): from 3 s (30 irreducible k-points) to 67 s (2,669 irreducible k-points) on 4 vCPUs (AMD EPYC), summing to 95 s.", "Together these used 18 vCPU-hours."]}}